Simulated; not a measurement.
{"formula": "SrAl4O7", "space_group": "C2/c", "property": "band gap under pressure", "method": {"name": "r²SCAN, from cells of slightly less and more volume with the shape and atoms relaxed, at 0 K", "program": "dft", "known_error": "In our tests of r²SCAN on nine mostly stiff crystals without moments, the gap's dE/d ln V was on average 1.0 eV from the measured one and its dE/dP 7 meV per GPa, though a soft crystal's error per GPa can be many times that."}, "notes": ["The remaining notes are on the crystal's structure and ground state.", "The gap in r²SCAN is typically 20 to 30% too narrow, by our tests."], "values": {"gap_slope_with_pressure_meV_per_GPa": 48.7, "gap_slope_with_log_volume_eV": -5.52, "least_direct_gap_slope_with_log_volume_eV": -5.52, "hydrostatic_bulk_modulus_GPa": 113}, "structure": {"cell": {"a": 13.058, "b": 9.03, "c": 5.549, "beta": 106.17}, "sites": [["Sr", "4e", 0, 0.1894, 0.25], ["Al", "8f", 0.1214, 0.4402, 0.7654], ["Al", "8f", 0.1686, 0.0867, 0.7941], ["O", "4e", 0, 0.4749, 0.25], ["O", "8f", 0.119, 0.0377, 0.045], ["O", "8f", 0.1249, 0.259, 0.6704], ["O", "8f", 0.1903, 0.445, 0.097]], "relaxed_in": "r²SCAN", "starting_structure": "a measured one from the Crystallography Open Database"}, "ground_state": {"method": "r²SCAN", "program": "dft", "energy_above_hull_meV_per_atom": 12, "band_gap_eV": 4.48, "magnetic_order": "none"}, "notes_on_the_results": {"notes": ["With 2% less and more volume (steps of 0.02 in ln V), and the shape and atoms relaxed, the pressure changes by +2.36 and −2.17 GPa, which is a bulk modulus of 113 GPa. Each 1% of volume changes a by 0.38%, b by 0.33% and c by 0.31%, and the angles too.", "The r²SCAN gap changes by +108 meV when squeezed and by −113 meV when stretched, so dE/d ln V is −5.52 eV and dE/dP is 48.7 meV per GPa.", "The gap stays direct, so the least direct gap has nearly the same slope."]}, "run_times": {"this_property": ["r²SCAN relaxation in a fixed cell, 7 runs (24 atoms, 135 k-points): from 19 s (4 steps) to 93 s (8 steps) on 16 vCPUs, summing to 4.9 min.", "r²SCAN single point with band energies, 3 runs (24 atoms, 32 k-points, bands at 47 k-points): 4 s each on 16 vCPUs (AMD EPYC), summing to 12 s.", "Together these used 81 vCPU-minutes."]}}